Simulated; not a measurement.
{"formula": "ScPdSb", "space_group": "P6_3mc", "property": "orbital make-up of the electronic states", "method": {"name": "r²SCAN, with Löwdin's projections of the states", "program": "our DFT code", "known_error": "In our tests on 61 crystals, our DFT code and VASP agreed within 0.05 eV on a centre and 1 point on a share nine times in ten, but another choice of orbitals often changes a share by 10 to 60% of itself, and typically moves a centre by 0.1 eV, or by 0.3 for an early metal's d and 0.7 for a metal's p."}, "notes": ["Our DFT code projects the states on free atoms' orbitals, made orthogonal by Löwdin's method, and our own script averages over energy, so counts and shares are approximate.", "A shell's centre is the mean energy of the middle 80% of its filled states, over all its element's atoms, and its marks are the means around their 10% and 90% points. Its count includes its share of the bonds, so a formally empty shell has one too.", "Energies are from the Fermi level, and states are counted down to −12 eV, or −17 for Sc 3d, Sb 5s and Sb 5p. A shell may have gaps between its marks, so its centre is a mean and needn't be a level. Weight in a distant band can pull a mark far out, and the centre too.", "Densities of states are of both spins, and are converged to about 5%, except beside narrow peaks and in dips. Those at the Fermi level are averaged over about 0.1 eV, so beside a steep edge they take in its tail.", "The rest of the states lies in shells that aren't named, such as most elements' outer s, or in no orbital, as between the atoms. Most metals' empty p shells aren't projected on, so their neighbours' counts and shares take in part of that weight.", "The d shell of Sc is wide enough to take in part of the neighbours' states, so its weight in the filled states and at the Fermi level can be too high.", "These states are calculated without spin–orbit coupling, which would split Sb 5p."], "caution": "Some of these results are doubtful; see the notes after them.", "structure": {"cell": {"a": 4.446, "c": 7.155}, "sites": [["Sc", "2a", 0, 0, 0], ["Pd", "2b", "1/3", "2/3", 0.1515], ["Sb", "2b", "1/3", "2/3", 0.7708]], "relaxed_in": "r²SCAN", "starting_structure": "a calculated one from the Alexandria database"}, "values": {"filled_shells": {"Sc 3d": {"electrons_per_atom": 1.8, "centre_eV": -2.87, "lower_mark_eV": -6.7, "upper_mark_eV": -1.0}, "Pd 4d": {"electrons_per_atom": 9.3, "centre_eV": -4.23, "lower_mark_eV": -5.5, "upper_mark_eV": -2.5}, "Sb 5s": {"electrons_per_atom": 1.5, "centre_eV": -10.81, "lower_mark_eV": -11.4, "upper_mark_eV": -6.7}, "Sb 5p": {"electrons_per_atom": 3.9, "centre_eV": -4.04, "lower_mark_eV": -6.1, "upper_mark_eV": -1.6}}, "states_at_the_fermi_level_per_eV_per_atom": 0.12, "mean_states_per_eV_per_atom_in_ranges_from_the_fermi_level": {"−1.5 to 0 eV": 0.22, "−0.3 to 0 eV": 0.028, "0 to 0.3 eV": 0.54, "0 to 1.5 eV": 1.05}, "shares_at_the_fermi_level_percent": {"Sc 3d": 67, "Pd 4d": 13, "Sb 5p": 13, "Sb 5s": 1, "the rest": 6}, "states_at_the_fermi_level_per_eV_per_atom_of_its_element": {"Sc 3d": 0.23, "Pd 4d": 0.047, "Sb 5s": 0.003, "Sb 5p": 0.044}}, "ground_state": {"method": "r²SCAN", "program": "our DFT code", "energy_above_hull_meV_per_atom": 94, "magnetic_order": "none"}, "notes_on_the_results": {"notes": ["Averaged over about 0.1 eV, the curve that gives the ranges' means has 0.295 at its own Fermi level, so the figures at the Fermi level depend much on how the states are smeared and sampled.", "Within 1.5 eV of the Fermi level the density of states, per eV and atom and averaged over about 0.1 eV, is highest (1.66) at +0.80 eV. Within 1.5 eV of the Fermi level it is lowest (0.027) at −0.20 eV.", "The remaining notes are on the crystal's structure and ground state.", "The crystal lies 94 meV per atom above another structure of this formula, one from the Materials Project in space group F-43m."]}, "run_times": {"this_property": ["Our DFT code, r²SCAN single point with density of states (6 atoms, 405 k-points, 2,601-point k-mesh for the density of states): 31 s on 4 vCPUs (AMD EPYC)."]}}